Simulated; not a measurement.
{"formula": "BaAu4Sn6", "space_group": "P-6m2", "property": "optical response and colour of a metal", "method": {"name": "r²SCAN", "program": "dft", "known_error": "In our tests on 21 metals, its reflectance near 633 nm missed the measured one by 4 percentage points in the median, but by 19 to 28 in copper, TiN and AuAl₂, and in an earlier test by 38 in VN."}, "notes": ["The spectrum is that of independent particles, without local fields or spin–orbit coupling. The free electrons' damping isn't calculated, but taken as 0.1 eV. The transitions between bands are smeared by 0.1 eV, and their lifetimes, which would smooth peaks and dips, are left out.", "A reflectance is a flat surface's at normal incidence, and the colour is that of its mirror reflection in daylight. They and ε are means over polarisations. The film is free-standing and has that mean ε, and the sunlight is AM1.5G. The sphere is far smaller than the wavelength, and a value for a range is a mean over photon energy.", "r²SCAN puts the filled d bands of Au too high, so any transitions from them begin too low, in a true metal by some tenths of an eV.", "The lowest plasmon is taken as the first energy at which ε₁ rises through zero with an ε₂ under 2, or under 5 if that zero is sharp. The strongest peak of energy loss can lie far higher. Over 8 eV ε₁ often grazes zero, so the plasmon can be many eV wide, and another zero could have counted. Its energy hasn't been tested against measurement."], "values": {"unscreened_plasma_energy_of_free_electrons_eV": 4.18, "least_unscreened_plasma_energy_over_polarisations_eV": 4.02, "polarisation_of_plasmon_and_onset": "along c", "lowest_plasmon_eV": 12.03, "interband_onset_eV": null, "reflectance_percent": {"450 nm": 69, "550 nm": 71, "633 nm": 70, "650 nm": 70}, "permittivity_at_633_nm": {"ε1": -15, "ε2": 27}, "interband_ε2": {"0.5 eV": 170, "0.75 eV": 118, "1 eV": 71, "1.25 eV": 40, "1.5 eV": 32, "2 eV": 26, "3 eV": 12, "5 eV": 3.9}, "plasmonic_quality_−ε1/ε2_at_633_nm": 0.56, "colour_CIELAB": {"L*": 87, "a*": -1, "b*": 2, "C*": 2}, "sunlight_absorbed_by_an_opaque_piece_percent": 26, "daylight_through_a_10_nm_film_percent": 17, "width_of_hyperbolic_range_eV": 0.0, "absorption_of_a_small_sphere_in_water_um2_per_um3": {"400 to 700 nm": 12, "700 to 1350 nm": 3.0}, "mean_interband_ε2_from_800_to_2500_nm": 79}, "structure": {"cell": {"a": 8.483, "c": 4.4}, "sites": [["Ba", "1a", 0, 0, 0], ["Au", "1c", "1/3", "2/3", 0], ["Au", "3k", 0.8124, 0.1876, 0.5], ["Sn", "3j", 0.5372, 0.4628, 0], ["Sn", "3k", 0.2001, 0.7999, 0.5]], "relaxed_in": "r²SCAN", "starting_structure": "a calculated one from the Alexandria database"}, "ground_state": {"method": "r²SCAN", "program": "dft", "energy_above_hull_meV_per_atom": 112, "magnetic_order": "none"}, "notes_on_the_results": {"notes": ["The free electrons' plasma energy is 4.18 eV (4.0 across c and 4.5 along c). The plasmon is given for light polarised along c, where the crystal conducts best. With the transitions between bands, the lowest plasmon lies at 12.03 eV, where that polarisation's ε₁ rises through zero and ε₂, with the free electrons' part, is 0.85.", "For light polarised along c, the ε₂ of the transitions between bands is already over 1 at 0.3 eV, the lowest energy that is looked at, so no onset is given. A clear window, in which it stays under 1 just above the plasmon, is looked for only where the plasmon lies under 5 eV.", "At 633 nm, depending on the polarisation, it reflects 73% across c and 66% along c, a contrast of 7 points.", "The absorption of a small sphere of it in water has no strong, clear peak between 0.5 and 5 eV, but rises to 136 μm² per μm³ by 5 eV. The sphere's plasmon needs ε₁ near −3.5 and a small ε₂.", "From 0.32 eV to 0.43 eV, ε₁ is negative for one polarisation and positive for another. But to count as hyperbolic it has to be larger in size than ε₂ in both, and no such range is 0.05 eV wide. Within that stretch it comes nearest at 0.37 eV, where ε is 11 + 232i across c and −40 + 155i along c."]}, "run_times": {"this_property": ["r²SCAN single point with independent-particle optics (11 atoms, 250 k-points, 168 bands, k·p interpolation between the k-points): 2.0 min on 4 vCPUs (AMD EPYC)."]}}